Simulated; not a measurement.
{"formula": "Ba2NpS4", "space_group": "Pbam", "property": "magnetic ground state among collinear orders", "method": {"name": "r²SCAN+rVV10", "program": "dft", "known_error": "On compounds of Ce, Yb and the actinides in our tests, it told rightly whether a magnet has a net moment or is an antiferromagnet in 29 of 41, and gave moments to 30 of 43 that have no magnetic order."}, "notes": ["The moments are spins alone, and a site's is that within a sphere whose radius is about 0.4 of its atom's shortest bond.", "A label such as S1 counts that element's sites, in the structure's order.", "The values with spin–orbit coupling rest on a further run, with no atom moved and the spins started along c. All the others leave it out. A small change in an actinide's spin doesn't show that the coupling matters little.", "A partly filled 5f shell has several states in r²SCAN, and a calculation can end in one that is up to 0.1 eV per atom above the lowest, with another gap and another ranking of the magnetic orders.", "The moments on neptunium are the spins alone, without the orbital moment, which opposes the spin and is usually as large or larger. The real moments on neptunium, and their order, may be quite different, or they may vanish.", "r²SCAN puts the filled 5f levels of neptunium too high and the empty ones too low, so the real gap may be much wider than r²SCAN's."], "caution": "Some of these results are doubtful; see the notes after them.", "structure": {"cell": {"a": 7.741, "b": 12.333, "c": 4.29}, "sites": [["Ba", "4g", 0.0775, 0.3202, 0], ["Np", "2b", 0, 0, 0.5], ["S", "4g", 0.2158, 0.0496, 0], ["S", "4h", 0.136, 0.8038, 0.5]], "relaxed_in": "r²SCAN+rVV10", "starting_structure": "a calculated one from the Alexandria database"}, "values": {"magnetic_order": "ferromagnetic", "kind_of_order_is_decided_in_this_method": false, "net_moment_μB_per_formula_unit": 3.0, "magnetisation_T": 0.17, "site_moments_μB": {"Np": 2.92, "S1": -0.05, "S2": -0.04}, "with_spin_orbit": {"sizes_of_spin_moments_μB": {"Np": 2.78}, "net_spin_moment_μB_per_formula_unit": 2.87}, "without_it_on_the_same_k_points": {"sizes_of_spin_moments_μB": {"Np": 2.92}, "net_spin_moment_μB_per_formula_unit": 3.0}, "list_of_orders": [{"order": "parallel spins", "energy_meV_per_magnetic_atom": 0}, {"order": "spins opposed in none of the Np–Np pairs at 4.29 Å and half at 7.28 Å", "energy_meV_per_magnetic_atom": 0.2}, {"order": "spins opposed in none of the Np–Np pairs at 4.29 Å and all at 7.28 Å", "energy_meV_per_magnetic_atom": 0.4}, {"order": "spins opposed in half of the Np–Np pairs at 4.29 Å and none at 7.28 Å", "energy_meV_per_magnetic_atom": 6.2}, {"order": "spins opposed in all of the Np–Np pairs at 4.29 Å and none at 7.28 Å", "energy_meV_per_magnetic_atom": 12.3}]}, "ground_state": {"method": "r²SCAN+rVV10", "program": "dft", "energy_above_hull_meV_per_atom": 26}, "notes_on_the_results": {"notes": ["By their coarse meshes of k-points, the list's energies can be several meV off.", "The magnetic order is undecided, since the lowest states are too close to rank with confidence. One of them has opposed spins and no net moment, and the values are for another.", "This is the lowest state found from eight collinear starts. The list's distances and energies, per Np, are from rougher runs with fewer k-points, on the structure relaxed from parallel spins. With the full k-points, and relaxed only where that promised a gain, the best other state of short period (spins opposed in none of the pairs at 4.29 Å and all at 7.28 Å) lies 0.4 meV per Np higher. An order that turns over less often, as with two layers up and two down, or unevenly, as with one spin in four, lies closer to parallel spins, at +0.1 meV per Np with the full k-points, but isn't counted as the best other state. The gap depends on the order: in r²SCAN+rVV10 and on the same k-points, another state, with opposed spins and no net moment, has a gap that is 0.10 eV wider. The list leaves out further states, from +12.8 up."]}}